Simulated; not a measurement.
{"formula": "RuIr3O8", "space_group": "Immm", "property": "relaxed structure and formation energy", "method": {"name": "r²SCAN", "program": "our DFT code", "known_error": "On oxides and halides in our tests, it missed measured formation enthalpies by 0.07 eV per atom and volumes by 1% on average. Its competing phases and elements may have used one too. Put on one zero, their energies agreed within 0.13 meV per atom in nine of ten, but about one magnetic run in fifty ended in another state."}, "notes": ["A learned potential took the relaxation's first steps, and DFT finished it. No distortion of lower symmetry was looked for, except any that an order of spins or orbitals brings, so the crystal may be unstable against one.", "The values with spin–orbit coupling rest on a further run, with no atom moved and the spins started along c. All the others leave it out. In our tests on six compounds, our DFT code and VASP differed by 0.01 eV per atom on average in the coupling's effect on the formation energy.", "The hull is built from a list of measured and predicted phases of these elements, in the same method. Most of those were relaxed by a learned potential and then loosely by DFT, which in a few left the potential's cell as it was.", "In our tests the cohesive energies of 22 transition metals missed by 0.4 eV per atom on average, and a compound carries its elements' errors in proportion.", "The states at the Fermi level are averaged over about 0.1 eV.", "A label such as Ir1 counts that element's sites, in the structure's order.", "The formation energy is relative to hcp Ru, fcc Ir and O₂ molecules.", "Our list of phases has no other structure of this formula, so none was compared.", "Without a U, r²SCAN can turn an insulating oxide or halide with moments into a metal.", "The magnetic orders were compared without spin–orbit coupling, which is strong on Ru, and can change which is lowest.", "r²SCAN can give a metal moments that are too large, or that the real one lacks, and can choose the wrong order."], "values": {"formation_energy_eV_per_atom": -1.018, "energy_above_hull_meV_per_atom": 0, "cohesive_energy_eV_per_atom": 5.22, "band_gap_eV": 0.0, "states_at_fermi_level_per_eV_per_atom": 0.42, "unenhanced_sommerfeld_coefficient_mJ_per_K2_per_mol_of_atoms": 0.99, "density_g_per_cm3": 10.55, "volume_Å3_per_atom": 10.57, "magnetic_order": "ferromagnetic", "kind_of_order_is_decided_in_this_method": true, "net_moment_μB_per_formula_unit": 0.52, "formation_energy_with_spin_orbit_eV_per_atom": -1.042, "band_gap_with_spin_orbit_eV": 0.0, "states_at_fermi_level_with_spin_orbit_per_eV_per_atom": 0.41, "dimensions_of_bonding": 3, "is_polar": false, "nearest_neighbours_Å": {"Ru–O": 1.95, "Ir–O": 1.96}, "neighbours": {"Ru": "6 O (2 at 1.95 and 4 at 1.99 Å) [RuO₆ octahedron, angles 76 to 104°]", "Ir1": "6 O (2 at 1.96 and 4 at 1.99 Å) [IrO₆ octahedron, angles 75 to 105°]", "Ir2": "6 O (2 at 1.96, 2 at 1.99 and 2 at 2.00 Å) [IrO₆ octahedron, angles 75 to 105°]", "O1": "1 Ru at 1.95 Å and 2 Ir at 1.99 Å", "O2": "3 Ir (1 at 1.96 and 2 at 2.00 Å)", "O3": "2 Ir at 1.96 and 1.99 Å and 1 Ru at 1.99 Å"}, "shortest_distances_of_other_pairs_Å": {"Ir–Ir": 3.14, "Ru–Ir": 3.15}, "lowest_mixture_of_other_formulas": [{"formula": "IrO2", "space_group": "P4_2/mnm", "share_of_atoms": 0.5, "formation_energy_eV_per_atom": -0.949, "structure_is_from": "the Materials Project"}, {"formula": "RuIrO4", "space_group": "I4_1md", "share_of_atoms": 0.5, "formation_energy_eV_per_atom": -1.084, "structure_is_from": "OQMD"}], "energy_above_that_mixture_meV_per_atom": -1}, "structure": {"cell": {"a": 6.301, "b": 6.342, "c": 6.346}, "sites": [["Ru", "2a", 0, 0, 0], ["Ir", "2b", 0, 0.5, 0.5], ["Ir", "4f", 0.2509, 0.5, 0], ["O", "4i", 0, 0, 0.3077], ["O", "4j", 0.5, 0, 0.3081], ["O", "8n", 0.2493, 0.1918, 0]], "relaxed_in": "r²SCAN", "before_relaxation": {"source": "an ordered model of a disordered alloy, made by putting other elements into a structure from the Materials Project or the Crystallography Open Database and relaxing it with the learned potential PET-OMat", "space_group": "Immm", "cell": {"a": 6.357, "b": 6.406, "c": 6.413}, "sites": [["Ru", "2a", 0, 0, 0], ["Ir", "2b", 0, 0.5, 0.5], ["Ir", "4f", 0.251, 0.5, 0], ["O", "4i", 0, 0, 0.3055], ["O", "4j", 0.5, 0, 0.3075], ["O", "8n", 0.2489, 0.1917, 0]]}}, "notes_on_the_results": {"notes": ["Through its 6 O, Ru shares edges with 2 Ir, and corners with 8 Ir. Through its 6 O, Ir1 shares edges with 2 Ru, and corners with 8 Ir (Ir–O–Ir 127 to 128°). Through its 6 O, Ir2 shares edges with 2 Ir, and corners with 4 Ru and 4 Ir (Ir–O–Ir 127 to 128°)."]}, "run_times": {"relaxation_and_ground_state": ["The learned potential PET-MAD, first guess at the structure, which DFT may not use (12 atoms): 12 s on 4 vCPUs (AMD EPYC).", "Our DFT code, r²SCAN single point, 17 runs: from 7 s (12 atoms, 6×6×6 k-mesh, light settings) to 3.0 min (24 atoms, 384 k-points, spin-polarised) on 4 vCPUs, summing to 14 min.", "Our DFT code, r²SCAN single point, 2 runs (spin-polarised): 18 s (12 atoms, 768 k-points) and 21 s (24 atoms, 384 k-points) on 16 vCPUs (AMD EPYC).", "Our DFT code, r²SCAN single point (48 atoms, 192 k-points, spin-polarised): 7 s on one H100 GPU.", "Our DFT code, r²SCAN relaxation, 2 runs (12 atoms, spin-polarised): 25 s (288 k-points, 5 steps) and 66 s (9×9×9 k-mesh, 4 steps) on 4 vCPUs (Intel Xeon 6975P-C).", "Our DFT code, r²SCAN relaxation (12 atoms, 768 k-points, spin-polarised, 4 steps): 6 s on one H100 GPU.", "Our DFT code, r²SCAN relaxation, 2 runs (spin-polarised, 4 steps): 45 s (24 atoms, 384 k-points) and 3.1 min (48 atoms, 192 k-points) on 16 vCPUs (AMD EPYC).", "Our DFT code, r²SCAN single point (48 atoms, 4×4×4 k-mesh, spin-polarised, light settings): 1.7 min on 4 vCPUs (AMD EPYC).", "Our DFT code, r²SCAN single point with band energies (12 atoms, 768 k-points, bands at 280 k-points, spin-polarised): 94 s on 4 vCPUs (Intel Xeon 6975P-C).", "Our DFT code, r²SCAN single point with density of states (12 atoms, 192 k-points, 1,536-point k-mesh for the density of states, spin-polarised): 39 s on 4 vCPUs (Intel Xeon 6975P-C).", "Our DFT code, r²SCAN+SOC single point with density of states (12 atoms, 192 k-points, 1,536-point k-mesh for the density of states): 83 s on 16 vCPUs (AMD EPYC).", "Together these used 2.9 vCPU-hours and 12 s of an H100."]}}